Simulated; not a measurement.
{"title": "H₂O breaking the Si–O back bond of (*O)₂SiF₂, on α-cristobalite SiO₂(101) with 4.9 NH₂ per nm² (after 1 HF)", "sort": "cleavage of a back bond", "process": "chemical etching, by neutral molecules or atoms in a vacuum, with no ions, light or solvent", "equation": "(*O)₂SiF₂ + H₂O(g) → (*O)SiF₂(OH) + *OH", "notation": "A star marks an atom that is bound to the rest of the solid, a dot a dangling bond, and (g) one molecule or atom in the gas.", "surface": "α-cristobalite SiO₂(101) with 4.9 NH₂ per nm². On the reacting Si atom, F took the place of NH₂. The surface had already been through (*O)₃SiF + HF(g) → (*O)₂SiF₂ + *OH. Each earlier step gave the lowest such product that a search found, whatever its barrier.", "molecules": ["H₂O, water"], "series": [{"series": "A molecule breaks one of a surface atom's bonds (the proton's relay: none; the surface: α-cristobalite SiO₂(101) with 4.9 NH₂ per nm²; the site: 1; the bond: to *O (a back bond); the atom's end groups: F₂; the atom's bonds to the solid: 2; the earlier steps: 1 × HF)", "what_changes": "the etchant", "here": "H₂O"}, {"series": "A molecule breaks one of a surface atom's bonds (the etchant: H₂O; the proton's relay: none; the atom's end groups: F₂; the atom's bonds to the solid: 2; the earlier steps: 1 × HF; the kind of bond: one to the solid)", "what_changes": "the surface and its site, and where an atom has unlike bonds the one that breaks", "here": "α-cristobalite SiO₂(101) with 4.9 NH₂ per nm²; site 1; (*O)₂SiF₂; bond to *O (a back bond)"}, {"series": "A molecule breaks one of a surface atom's bonds (the etchant: H₂O; the proton's relay: none; the surface: α-cristobalite SiO₂(101) with 4.9 NH₂ per nm²; the site: 1; the atom's end groups at first: F; the kind of bond: one to the solid; the earlier steps' gas: HF)", "what_changes": "the number of earlier steps on that atom", "here": "1, (*O)₂SiF₂, bond to *O (a back bond)"}], "method": {"slab": "The slab was cut from the bulk crystal, with two sheets of tetrahedra. Its lowest layers are held at the bulk's places, and their cut bonds are capped with H. Its top was annealed with the learned potential PET-MAD-S 1.6, and r²SCAN+rVV10 then chose among several forms. For this record DFT relaxed all but the 40 held atoms of the slab's 120 (Si₃₂N₇H₂₃O₅₆F₂), in a periodic cell of 12.86 by 12.86 Å at 99° (1.63 nm²) that is 25 Å high. The cell's sides and the held atoms' places were set beforehand, with our DFT code, another plane-wave PAW code.", "dft": "Plane-wave PAW DFT in VASP 6.6.1, with a cutoff of 500 eV, the Γ point alone, Gaussian smearing of 0.01 eV and a dipole correction. Each gas is one molecule in a box, at the same cutoff. The PAW datasets are VASP's F_GW_new, H_GW, N_GW_new, O_GW_new and Si, whose projectors are applied in real space on slabs. Structures were converged on r²SCAN+rVV10's own forces, to 0.03 eV/Å unless a doubt says otherwise, by our optimiser, in which a learned potential only chooses the next point. Each energy is then a single point from a fresh start, with its total moment held at a whole number. Where a closed shell on a slab had orbitals that polarise easily, or a narrow gap, a start with opposed moments was tried too, and a triplet if that won, if the gap was narrow or, in r²SCAN+rVV10, if one atom had filled and empty levels close together. A molecule with a small gap was tried at other total moments. Other methods began from r²SCAN+rVV10's moments, and on a slab kept an open shell's total. The lowest state is given, and that search can miss a lower one. The values in HSE06-D3(BJ), rev-vdW-DF2 and RPBE are such single points on r²SCAN+rVV10's structures, and not those methods' own minima or saddles. RPBE has no dispersion term, so can put a state that dispersion binds, as it does a large adsorbed molecule, far too high. Short launches in RPBE start each run, seed its spins, and print the charges of r²SCAN+rVV10's orbitals, which they then hold still. Their energies and forces, of which VASP can warn, aren't used. HSE06's exact exchange is on VASP's coarser grid (PRECFOCK = Fast), which by an estimate puts about 1% of such cases off by 0.02 to 0.05 eV, or over 10% of a small value.", "search": "Paths were searched with the potential PET-MAD (PET-MAD-S 1.6, learned from r²SCAN without spin), with D3(BJ) added. From 2 choices of reacting atoms it relaxed 179 poses with the bonds half made, tried to climb from 26 of them to saddles, and drove the bonds from 16 other starts, and found 41 paths, repeats included. 4 of the lowest paths were then tried in DFT. The record gives one that runs downhill from the gas if there is one, and otherwise the lowest, preferring those without side reactions. Each saddle has a negative curvature in DFT, and was followed down on both sides. A lower path, or another reaction altogether, may exist. Any barrier between the gas and the path's start wasn't searched for in DFT. Beside those counts, a second search from 40 new starts, with another learned potential, offered DFT one further path. The path that is given came from it. The lowest product was also sought by a second search, from new starts. Adsorbed forms were then sought again, by 272 relaxations on PET-MAD, this time also keeping those in which a proton passes to a base. DFT relaxed none of the new forms. That further search for adsorbed forms also began on N and O atoms within 5.8 Å of the reacting atom, as it did in only a few like steps.", "clusters": "A value “on a cluster” is the slab's in HSE06-D3(BJ), plus the named method's less HSE06-D3(BJ)'s on H6F2O3Si2, which is cut from each structure around the reacting atoms, with H on its 4 cut bonds. A gas is its own cluster. Those runs are PySCF's, all-electron and scalar-relativistic (X2C), with density fitting and no counterpoise correction. The functionals are in x2c-TZVPPall with added diffuse functions, and the VV10 and rVV10 terms are evaluated on densities that were converged without them. CCSD(T) is on restricted Hartree–Fock orbitals in x2c-TZVPPall, with a frozen core, and without the empty natural orbitals that MP2 and HSE06 hardly fill. MP2 adds those orbitals and the step to x2c-QZVPPall with diffuse functions, without extrapolating. Whatever the cluster leaves out, such as most of a molecule's binding by dispersion, stays the hybrid's. As a test of the cut, the change from r²SCAN+rVV10 to HSE06-D3(BJ) in the barrier differs by 0.01 eV between cluster and slab, or 1% of that value. In six steps of deposition, ωB97M-V's values on a cluster lay a mean 0.07 eV (6%) from its values on the whole slab in our DFT code, mostly binding more, and 0.19 eV (25%) for one adsorption.", "zero_point_terms": "They are harmonic, from the vibrations of 9 atoms at and around the reacting bonds, with all the others held. DFT's are from central differences of 0.03 Å, which soften the turning of an X–H, so that a free H₂'s or HF's reads up to about 200i cm⁻¹. "}, "known_errors": ["Where 17 saddles from the same search were set against experiments, mostly for small molecules on silicon and metals, r²SCAN+rVV10's energy from the gas was off by 0.38 eV on average (70% of their mean size), and too low in 16. Against seven measured activation energies of eliminations from silanes, halodisilanes and germanes in the gas, r²SCAN+rVV10 with zero-point terms was off by 0.18 eV on average (8%), and missed our mark on the changes between like reactions (0.28 eV off, or about 100% of their mean size). On those molecules ωB97M-V (7%) and CCSD(T) (5%) met our marks. The highest step of one atom's removal didn't predict the measured activation energies of eight whole etches of Si and SiO₂, and missed our mark. Three of those, all by halogens or their atoms, had a stage for which no path to a stable product was found, and the other five were off by 0.8 eV on average (about 80%). These checks, and any counts of repeated searches, are from calculations in our DFT code, another code. The quickest 26 of 28 steps that were searched afresh in both codes had the same sort of outcome, though in one a search found only a part of the path. Their r²SCAN+rVV10 barriers and other energies differed by a mean 0.018 eV (under 2%), and by at most 0.05 eV but for two reaction energies (0.13 and 0.28 eV), whose searches probably found different products. The other 2 weren't compared.", "In a random 44 steps with a whole barrier, a harder search from another seed moved that by a mean 0.04 eV (3%), and lowered no highest saddle by over 0.05 eV, but in two it found only a barrier 0.3 or 0.5 eV (5 or 48%) higher. Of eight with a partial or stray path, it lowered one by 1.05 eV (75% of those barriers' mean). Of 11 with no barrier, it gave a saddle in one. ", "Energies are electronic ones, extrapolated to no smearing, with no zero-point, thermal or entropy terms and no spin–orbit coupling. They hold for this slab and coverage, and the slab's size wasn't varied for this case.", "A lower adsorbed form may still lie nearby. ", "A surface that earlier steps prepared may not be in its lowest form. "], "doubts": ["Some of these results are doubtful; see the notes after them."], "reacting_bonds": {"mechanism_searched": "The reacting Si atom gains OH, and the O atom from which it parts gains H.", "site_and_mechanism": "directly", "bonds_to_form": ["Si81–O121", "O85–H122"], "bonds_to_break": ["O121–H122", "Si81–O85"]}, "outcome": "Two saddles were found on the path.", "values": [{"quantity": "barrier", "definition": "The energy of saddle 2 less that of the adsorbed complex. It's the path's largest rise from a minimum to a later saddle. The path itself starts 0.28 eV above the latter, and no barrier between those two was calculated.", "eV": {"r²SCAN+rVV10": 1.29, "CCSD(T) on a cluster": 1.53, "HSE06-D3(BJ)": 1.37, "rev-vdW-DF2": 1.24, "RPBE": 1.47, "ωB97M-V on a cluster": 1.42}, "agreement": "The slab's 3 methods with dispersion span 0.13 eV, or 10% of r²SCAN+rVV10's value.", "zero_point_term_to_add_eV": {"r²SCAN+rVV10": -0.07}}, {"quantity": "saddle's energy from the gas", "definition": "The energy of saddle 2 less that of the reactants apart. It's negative where the saddle lies below the gas's level.", "eV": {"r²SCAN+rVV10": 0.79, "CCSD(T) on a cluster": 1.1, "HSE06-D3(BJ)": 0.93, "rev-vdW-DF2": 0.8, "RPBE": 1.39, "ωB97M-V on a cluster": 0.98}, "agreement": "The slab's 3 methods with dispersion agree on the sign, and span 0.14 eV, or 18% of r²SCAN+rVV10's value. RPBE, without dispersion, has the same sign as r²SCAN+rVV10.", "zero_point_term_to_add_eV": {"r²SCAN+rVV10": 0.01}}, {"quantity": "reverse barrier", "definition": "The energy of saddle 2 less that of the path's end. It's the largest such rise on the way back from the path's end.", "eV": {"r²SCAN+rVV10": 0.77, "CCSD(T) on a cluster": 0.94, "HSE06-D3(BJ)": 0.79, "rev-vdW-DF2": 0.7, "RPBE": 0.79, "ωB97M-V on a cluster": 0.88}, "agreement": "The slab's 3 methods with dispersion span 0.09 eV, or 12% of r²SCAN+rVV10's value.", "zero_point_term_to_add_eV": {"r²SCAN+rVV10": -0.1}}, {"quantity": "adsorption energy", "definition": "The energy of the adsorbed complex less that of the reactants apart. It's negative where the gas binds, before it reacts. Only places near the reacting sites were searched.", "eV": {"r²SCAN+rVV10": -0.5, "CCSD(T) on a cluster": -0.43, "HSE06-D3(BJ)": -0.45, "rev-vdW-DF2": -0.44, "RPBE": -0.08, "ωB97M-V on a cluster": -0.44}, "agreement": "The slab's 3 methods with dispersion agree on the sign, and span 0.06 eV, or 12% of r²SCAN+rVV10's value. RPBE, without dispersion, has the same sign as r²SCAN+rVV10.", "zero_point_term_to_add_eV": {"r²SCAN+rVV10": 0.08}}, {"quantity": "reaction energy", "definition": "The energy of the path's end less that of the reactants apart. It's negative where the step releases energy. The product is the minimum in which this path ends, and may not be the lowest.", "eV": {"r²SCAN+rVV10": 0.02, "CCSD(T) on a cluster": 0.16, "HSE06-D3(BJ)": 0.14, "rev-vdW-DF2": 0.1, "RPBE": 0.61, "ωB97M-V on a cluster": 0.11}, "agreement": "The slab's 3 methods with dispersion agree on the sign, and span 0.12 eV.", "zero_point_term_to_add_eV": {"r²SCAN+rVV10": 0.11}}, {"quantity": "reaction energy to the lowest product found", "definition": "The same equation's energy, to the lowest product of a separate search over sites and conformers, which a learned potential proposed and DFT relaxed. No path to that product was calculated. This case's series take this value. Its route or site: directly. In it O78 is bonded to H122 and Si54; Si81 is bonded to F119, F118, O85 and O121; O121 is bonded to H123 and Si81; H122 is bonded to O78.", "eV": {"r²SCAN+rVV10": -0.43, "HSE06-D3(BJ)": -0.33, "rev-vdW-DF2": -0.37, "RPBE": 0.01}, "agreement": "The slab's 3 methods with dispersion agree on the sign, and span 0.10 eV, or 23% of r²SCAN+rVV10's value."}], "rate_constants": {"about": "log₁₀ of rates in s⁻¹ over one saddle at one site, by harmonic transition-state theory. Each takes its method's energies, and r²SCAN+rVV10's quantum vibrations of the atoms that the zero-point terms cover, with those under 50 cm⁻¹ raised to that. The spread is that of the methods with dispersion. It isn't the whole error, since tunnelling, other paths, anharmonic motion and the other atoms' entropy are left out. None is given where a barrier is too low for the theory, or from a molecule that the method binds by under 3kT. They haven't been checked against measurements, and aren't rates of growth or etching.", "tables": [{"of": "From the gas over saddle 2. It's for a free site and an ideal gas at 1 Torr, and holds while adsorbed molecules mostly desorb again. None is given where they would mostly fill the site.", "rates": [{"celsius": 25, "log10_per_second": {"r²SCAN+rVV10": -11.4, "CCSD(T) on a cluster": -16.7, "HSE06-D3(BJ)": -13.7, "rev-vdW-DF2": -11.6, "RPBE": -21.6, "ωB97M-V on a cluster": -14.7}, "spread_in_decades": 5.3}, {"celsius": 250, "log10_per_second": {"r²SCAN+rVV10": -5.9, "CCSD(T) on a cluster": -8.9, "HSE06-D3(BJ)": -7.2, "rev-vdW-DF2": -6.0, "RPBE": -11.7, "ωB97M-V on a cluster": -7.8}, "spread_in_decades": 3.0}, {"celsius": 600, "log10_per_second": {"r²SCAN+rVV10": -2.9, "CCSD(T) on a cluster": -4.7, "HSE06-D3(BJ)": -3.7, "rev-vdW-DF2": -2.9, "RPBE": -6.3, "ωB97M-V on a cluster": -4.0}, "spread_in_decades": 1.8}]}, {"of": "From the adsorbed complex over saddle 2. The molecule can desorb instead, so this doesn't rank gases by how readily they react.", "rates": [{"celsius": 25, "log10_per_second": {"r²SCAN+rVV10": -9.2, "CCSD(T) on a cluster": -13.2, "HSE06-D3(BJ)": -10.5, "rev-vdW-DF2": -8.3, "RPBE": null, "ωB97M-V on a cluster": -11.3}, "spread_in_decades": 4.9}, {"celsius": 250, "log10_per_second": {"r²SCAN+rVV10": -0.5, "CCSD(T) on a cluster": -2.9, "HSE06-D3(BJ)": -1.3, "rev-vdW-DF2": 0.0, "RPBE": null, "ωB97M-V on a cluster": -1.8}, "spread_in_decades": 2.9}, {"celsius": 600, "log10_per_second": {"r²SCAN+rVV10": 4.0, "CCSD(T) on a cluster": 2.6, "HSE06-D3(BJ)": 3.5, "rev-vdW-DF2": 4.3, "RPBE": null, "ωB97M-V on a cluster": 3.3}, "spread_in_decades": 1.7}]}, {"of": "Backwards from the path's end over saddle 2.", "rates": [{"celsius": 25, "log10_per_second": {"r²SCAN+rVV10": 1.1, "CCSD(T) on a cluster": -1.8, "HSE06-D3(BJ)": 0.7, "rev-vdW-DF2": 2.3, "RPBE": 0.8, "ωB97M-V on a cluster": -0.7}, "spread_in_decades": 4.1}, {"celsius": 250, "log10_per_second": {"r²SCAN+rVV10": 6.0, "CCSD(T) on a cluster": 4.4, "HSE06-D3(BJ)": 5.8, "rev-vdW-DF2": 6.7, "RPBE": 5.8, "ωB97M-V on a cluster": 5.0}, "spread_in_decades": 2.3}, {"celsius": 600, "log10_per_second": {"r²SCAN+rVV10": 8.6, "CCSD(T) on a cluster": 7.6, "HSE06-D3(BJ)": 8.5, "rev-vdW-DF2": 9.0, "RPBE": 8.5, "ωB97M-V on a cluster": 8.0}, "spread_in_decades": 1.4}]}]}, "notes": ["Where two minima follow each other on the path, the saddle between them wasn't located. They can differ in conformation or in bonding."], "states": {"about": "All of these are r²SCAN+rVV10's, unless a key names another method. An atom's number is its place in the cell, and a bonded neighbour is any atom within about 1.3 times the sum of the covalent radii, which at a saddle can be a mere contact. Energies count from the surface before the step, with any arriving gas far away. An imaginary wavenumber is from DFT's curvature along a direction that the optimiser's model gave, so its size is roughly a lower limit. Stiff vibrations are the harmonic ones above 1300 cm⁻¹, of the atoms around the reacting bonds alone. A slab's gap and edges are those of the whole thin slab at its k-points, surface states and underside included, so they aren't the material's own. Where a molecule has no bound empty level, its LUMO is a state of its box. The dipole is the whole cell's, and is positive where its positive end is on top. Bader's charges are from VASP's smooth valence density, in basins that critic2 found, and in tests lay up to 0.23 e from those of our DFT code (about 6% of Si's, and 10% of H's). ", "in_order": [{"state": "the surface before the step", "is": "a minimum", "lengths_Å": {"Si81–O85": 1.59}, "bonded_neighbours_Å": {"Si81": "F119 1.58, F118 1.59, O78 1.59, O85 1.59", "O85": "Si81 1.59, Si61 1.62"}, "bader_charges_e": {"Si81": 3.28, "O85": -1.62}, "gap_eV": {"r²SCAN+rVV10": 5.37, "HSE06-D3(BJ)": 6.05}, "band_edges_from_the_vacuum_eV": {"r²SCAN+rVV10": {"highest_filled": -6.1, "lowest_empty": -0.73}, "HSE06-D3(BJ)": {"highest_filled": -6.88, "lowest_empty": -0.83}}, "dipole_e_Å": 0.83, "angles_deg": {"Si81–O85–Si61": 147}}, {"state": "the arriving gas", "is": "a molecule of H₂O", "lengths_Å": {"O121–H122": 0.96}, "stiff_vibrations_per_cm": [1629, 3778, 3882], "bonded_neighbours_Å": {"O121": "H122 0.96, H123 0.96", "H122": "O121 0.96"}, "bader_charges_e": {"O121": -1.25, "H122": 0.62}, "homo_lumo_gap_eV": {"r²SCAN+rVV10": 7.19, "HSE06-D3(BJ)": 7.95}}, {"state": "the adsorbed complex", "is": "a minimum off the path, the lowest that was found with the gas whole, which may lie at another site", "energy_eV": -0.5, "lengths_Å": {"O121–H122": 0.97, "H122–O87": 2.03, "O121–H108": 2.27}, "stiff_vibrations_per_cm": [1649, 3684, 3783], "bonded_neighbours_Å": {"O87": "Si83 1.63, Si63 1.63", "H108": "N100 1.02", "O121": "H123 0.97, H122 0.97", "H122": "O121 0.97"}, "bader_charges_e": {"O87": -1.62, "H108": 0.49, "O121": -1.3, "H122": 0.64, "sum over the atoms from the gas": -0.01}, "gap_eV": {"r²SCAN+rVV10": 5.34, "HSE06-D3(BJ)": 6.12}, "dipole_e_Å": 0.6}, {"state": "the path's start", "is": "a minimum", "energy_eV": -0.22, "lengths_Å": {"Si81–O121": 3.77, "O85–H122": 3.93, "O121–H122": 0.96, "Si81–O85": 1.59}}, {"state": "saddle 1", "is": "a saddle", "energy_eV": 0.35, "lengths_Å": {"Si81–O121": 2.34, "O85–H122": 2.74, "O121–H122": 0.97, "Si81–O85": 1.62}, "angles_deg": {"H122–O121–Si81": 104, "O85–Si81–O121": 85, "O121–H122–O85": 80, "Si81–O85–H122": 73}, "stiff_vibrations_per_cm": [1660, 3208, 3780], "bonded_neighbours_Å": {"Si81": "F119 1.60, F118 1.61, O78 1.61, O85 1.62", "O85": "Si81 1.62, Si61 1.64", "O121": "H122 0.97, H123 0.99", "H122": "O121 0.97"}, "bader_charges_e": {"Si81": 3.27, "O85": -1.62, "O121": -1.37, "H122": 0.68, "sum over the atoms from the gas": 0.0}, "gap_eV": {"r²SCAN+rVV10": 5.05, "HSE06-D3(BJ)": 5.76}, "dipole_e_Å": 0.74}, {"state": "intermediate 1", "is": "a minimum", "energy_eV": 0.32, "lengths_Å": {"Si81–O121": 2.01, "O85–H122": 2.62, "O121–H122": 0.97, "Si81–O85": 1.64}}, {"state": "intermediate 2", "is": "a minimum", "energy_eV": 0.38, "lengths_Å": {"Si81–O121": 1.91, "O85–H122": 2.09, "O121–H122": 0.97, "Si81–O85": 1.68}}, {"state": "saddle 2", "is": "a saddle", "energy_eV": 0.79, "lengths_Å": {"Si81–O121": 1.76, "O85–H122": 1.21, "O121–H122": 1.21, "Si81–O85": 1.86}, "angles_deg": {"H122–O121–Si81": 80, "O85–Si81–O121": 75, "O121–H122–O85": 129, "Si81–O85–H122": 76}, "imaginary_wavenumber_per_cm": 942, "stiff_vibrations_per_cm": [1383, 1920, 3427], "bonded_neighbours_Å": {"Si81": "F118 1.60, F119 1.65, O78 1.62, O121 1.76, O85 1.86", "O85": "H122 1.21, Si61 1.63, Si81 1.86", "O121": "H123 0.98, H122 1.21, Si81 1.76", "H122": "O121 1.21, O85 1.21"}, "bader_charges_e": {"Si81": 3.27, "O85": -1.55, "O121": -1.39, "H122": 0.65, "sum over the atoms from the gas": -0.07}, "gap_eV": {"r²SCAN+rVV10": 5.07, "HSE06-D3(BJ)": 5.81}, "dipole_e_Å": 0.7}, {"state": "the path's end", "is": "a minimum", "energy_eV": 0.02, "lengths_Å": {"Si81–O121": 1.61, "O85–H122": 0.97, "O121–H122": 2.82, "Si81–O85": 2.75}, "stiff_vibrations_per_cm": [3461, 3720], "bonded_neighbours_Å": {"Si81": "F118 1.58, F119 1.60, O78 1.61, O121 1.61", "O85": "H122 0.97, Si61 1.63", "O121": "H123 0.98, Si81 1.61", "H122": "O85 0.97"}, "bader_charges_e": {"Si81": 3.26, "O85": -1.47, "O121": -1.49, "H122": 0.67, "sum over the atoms from the gas": -0.13}, "gap_eV": {"r²SCAN+rVV10": 5.08, "HSE06-D3(BJ)": 5.86}, "dipole_e_Å": 0.62}]}, "structures": {"about": "Positions in Å of the reacting groups and the atoms that hold them, with the vacuum along +z. The minima and saddles are r²SCAN+rVV10's. The slab is periodic in its plane, so two bonded atoms may be printed a cell apart.", "the path's start": "Si61 7.48 14.10 11.80; O78 3.81 13.43 12.45; Si81 5.00 13.63 13.48; O85 6.46 13.46 12.89; F118 4.88 15.02 14.23; F119 4.86 12.62 14.70; O121 3.99 10.13 14.45; H122 4.43 10.82 14.96; H123 4.27 10.35 13.54", "saddle 1": "Si61 7.37 14.03 11.88; O78 3.73 13.36 12.55; Si81 4.93 13.60 13.60; O85 6.37 13.28 12.94; F118 5.02 15.19 13.83; F119 4.65 13.31 15.15; O121 4.78 11.28 13.92; H122 5.62 11.05 14.34; H123 4.88 11.03 12.97", "saddle 2": "Si61 7.49 14.07 11.81; O78 4.06 13.46 12.26; Si81 4.82 13.37 13.69; O85 6.52 13.40 12.93; F118 5.17 14.72 14.48; F119 3.49 13.05 14.61; O121 5.58 11.87 14.19; H122 6.48 12.34 13.53; H123 5.27 11.15 13.59", "the path's end": "Si61 7.59 13.92 11.74; O78 3.93 13.40 12.40; Si81 4.39 13.23 13.92; O85 6.89 12.93 12.83; F118 5.35 14.41 14.36; F119 3.15 13.47 14.90; O121 4.83 11.72 14.29; H122 7.22 12.02 12.82; H123 5.12 11.25 13.49"}, "notes_on_the_results": {"doubts": ["Its top sheet keeps the crystal's tilts. In r²SCAN+rVV10 another pattern of tilts is lower, by 9 meV for each NH₂."]}, "run_times": ["search for the lowest product with the learned potential PET-MAD and D3(BJ), 2 runs (120 to 123 atoms): 547 to 624 s each on 16 vCPUs (AMD EPYC).", "relaxations with the learned potential PET-MAD and D3(BJ) (120 atoms): 825 s on 8 vCPUs (AMD EPYC).", "search for the step's paths with the learned potential PET-MAD and D3(BJ) (123 atoms): 3,003 s on 16 vCPUs (AMD EPYC).", "starts for a second search with the learned potential PET-MAD and D3(BJ) (123 atoms): 559 s on 8 vCPUs (AMD EPYC).", "searches for saddles and their ends with a learned potential, and not DFT (123 atoms): 46 s on one shared H100.", "single points on a second search's paths with the learned potential PET-MAD and D3(BJ) (123 atoms): 72 s on 4 vCPUs (Intel Xeon).", "first guesses at the step's saddles with the learned potential PET-MAD and D3(BJ) (123 atoms): 415 s on 16 vCPUs (AMD EPYC).", "relaxations with a learned potential, and not DFT (123 atoms): 27 s on one shared H100.", "checks of the proposed structures with the learned potential PET-MAD and D3(BJ) (123 atoms): 20 s on 8 vCPUs (Intel Xeon).", "search for adsorbed complexes with the learned potential PET-MAD and D3(BJ), 2 runs (123 atoms): 604 to 649 s each on 16 vCPUs (Intel Xeon).", "single points of a molecule or a capped cluster in HSE06-D3(BJ), ωB97M-V, r²SCAN+rVV10, in a triple-zeta basis, in PySCF, 6 runs (3 to 13 atoms): 12 to 220 s each on 8 vCPUs (AMD EPYC).", "CCSD(T) of a molecule or a capped cluster in a triple-zeta basis, with MP2 in a quadruple-zeta one, in PySCF, 2 runs (3 to 10 atoms): 6 to 106 s each on 8 vCPUs (AMD EPYC).", "CCSD(T) of a molecule or a capped cluster in a triple-zeta basis, with MP2 in a quadruple-zeta one, in PySCF, 4 runs (13 atoms): 161 to 173 s each on 16 vCPUs (AMD EPYC, Intel Xeon)."]}